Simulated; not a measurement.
{"fragment": "MoOCl4", "formula": "MoOCl4", "covered_by": "B*, 26 in the cell, or 23.2 a nm²", "face": "Mo(110)", "about": "Part of a network of reactions for the thermal atomic layer deposition of Mo on itself. The slab was cut from the crystal at rev-vdW-DF2's lattice (a = 3.149 Å), and is 6.7 Å thick, with its lowest 50% of atoms held. In rev-vdW-DF2's tests of this slab with Cl, CO and an adatom, a finer k-mesh than the energies' moved an energy of adsorption by up to 0.03 eV (1.5%), a wider cell (where the site was the same) by 0.02 eV (0.8%), and more held layers by 0.02 eV (0.9%), where the percentages are of those energies' mean size. ", "method": "Plane-wave PAW DFT in our DFT code. rev-vdW-DF2 made the structures and vibrations, from starts that learned potentials proposed, and r²SCAN+rVV10, optB88-vdW and RPBE are single points on those structures. optB88-vdW is close kin to rev-vdW-DF2, so their agreement shows little. RPBE has no dispersion, so it binds large fragments too weakly, to the slab and to each other. A star marks what is adsorbed. Energies are electronic, with no zero-point energy unless they say so. PET-MAD ran with D3 dispersion. The slab is Mo64, with its lowest 32 atoms held, in a cell of 1.12 nm² by 27.5 Å, with a dipole correction. Its k-mesh is 2×2 shifted for structures and 3×3 for energies, which are extrapolated from a Gaussian smearing of 0.2 eV. Each energy had a search for lower electronic states. rev-vdW-DF2's also tested for a magnet, and the other methods have spin only where it found one. In a bond or a structure the slab's atoms are marked (s) and the layer's (l), and z is from the slab's highest atom under the layer alone. Atoms count as bonded within 1.22 times the sum of their covalent radii plus 0.1 Å, and hollows of different stacking aren't told apart. Wavenumbers are with the slab held still, so by the reduced mass the stretch of a bond to one of its atoms is too low, by up to about half where that atom is much the lighter. The layer is held still too, so the stretch of a heavy atom's bond to one of its light atoms can be several times too low. The layer serves as the surface. Its atoms stay near their places in the lowest arrangement found in which all touch the slab, and none of the slab's moves by over about 1.8 Å. Each energy is taken against that layer alone. Whatever the equation names is added to the whole layer. Whether such a layer would form, or last at a process's temperature, isn't tested here.", "the_layer_alone_in_rev-vdW-DF2": {"copies_by_their_bonds": {"B to 3 Mo": 22, "B to 4 Mo": 4}, "contacts_of_bonding_length_between_copies": {"B–B": 40}}, "known_errors": ["Against 9 binding energies of H, O and small molecules on Ru, Rh and Ir, derived from measurements, the mean absolute error was 0.33 eV (29% of the mean size) in rev-vdW-DF2, 0.49 (43%) in r²SCAN+rVV10, 0.33 (29%) in optB88-vdW and 0.29 (25%) in RPBE. In rev-vdW-DF2, all of them were too strong. RPBE's error is mostly that of NH₃ and two alkanes, which it binds too weakly or not at all. In rev-vdW-DF2, 7 differences between them of over 0.2 eV (0.61 on average) were 25% off, and 100% had the right sign. So rev-vdW-DF2 missed our pass mark (0.2 eV and 25%, with differences under 50% off and 85% right in sign). Trends between faces are barely tested. No measured case had a halogen, a precursor or a large ligand, or was on Mo or a compound.", "In all 26 whole reactions that were checked against tabulated enthalpies (of metal halides, carbonyls and RuO₄), all four methods put the way from the gaseous precursor to the film too far uphill, by a mean 1.6 to 1.9 eV a molecule (47% to 57% of the mean size). Their spread doesn't show this error, and how it's shared among the steps is unknown.", "That check is of clean faces. Among spectators only two values were checked, water's binding among O on Ru and CO's barrier to burning among O on Rh (with 0.44 of a layer, against the measured 0.5), and the mean absolute error was 0.18 eV (20% of the mean size) in rev-vdW-DF2, 0.33 (37%) in r²SCAN+rVV10, 0.18 (21%) in optB88-vdW and 0.27 (30%) in RPBE. These are too few for a pass.", "A lower arrangement may exist. A fragment that is no step's reactant has seldom had such a start.", "Of 161 random states and tops on covered faces, a search twice as long from another seed found one lower by over 0.1 eV for 29 (18%), by 1.12 eV at most, and only a higher one for 25. It found one for 1 of the 2 that had none.", "In 14 random cases with no spin in the narrower cells, VASP's r²SCAN+rVV10 gave the saddles' heights over their two ends within 0.008 eV of this program's on average (1.0% of their mean size), and 0.04 eV at worst."], "search": "The learned potential PET-MAD relaxed 112 starts, and then 96 changes to the lowest. The starts brought the free molecule down onto the layer, so a lower form may lie behind a barrier. Another learned potential relaxed the lowest again, with more starts. DFT relaxed 5 of the proposed structures.", "reaction": "MoOCl4(g) → MoOCl4*", "its_energy_eV": {"covered": {"rev-vdW-DF2": -2.01, "r²SCAN+rVV10": -2.38, "optB88-vdW": -2.13, "RPBE": -0.68, "range": "1.70 eV, 94% of their mean size (0.37 eV without RPBE)", "signs": "agree"}, "clean": {"rev-vdW-DF2": -6.07, "r²SCAN+rVV10": -6.79, "optB88-vdW": -5.98, "RPBE": -3.88}}, "rise_from_the_clean_face_eV": {"rev-vdW-DF2": 4.07, "r²SCAN+rVV10": 4.42, "optB88-vdW": 3.86, "RPBE": 3.2, "range": "1.22 eV, 31% of their mean size (0.56 eV without RPBE)", "signs": "agree"}, "in_rev-vdW-DF2": {"bonded": "Cl to 1 B; O to 1 B", "bonded_on_the_clean_face": "Mo to 4 Mo; Cl to 3 Mo (×2); Cl to 2 Mo; O to 3 Mo", "bonds_to_the_slab_Å": {"Cl4–B(l)": [1.89], "O6–B(l)": [1.38]}, "own_bonds_Å": {"Mo1–Cl2": 2.24, "Mo1–Cl3": 2.25, "Mo1–Cl4": 2.63, "Mo1–Cl5": 2.27, "Mo1–O6": 1.84}, "bader_charge_e": -1.13, "bader_charges_e": {"Mo1": 1.94, "Cl2": -0.4, "Cl3": -0.42, "Cl4": -0.57, "Cl5": -0.42, "O6": -1.25}, "work_function_eV": {"the_layer_alone": 5.95, "with_it": 5.81}, "moment_of_the_cell_μB": 1.39, "structure_Å": "Mo1 0.00 0.00 4.39; Cl2 1.24 1.12 5.89; Cl3 -0.33 -2.16 4.93; Cl4 2.32 -0.79 3.44; Cl5 -2.04 0.71 5.07; O6 -0.09 0.86 2.76; B(l) 2.44 -0.97 1.56; B(l) -0.54 1.18 1.51"}, "notes": ["MoOCl4* is bound differently on the clean face (Mo to 4 Mo; Cl to 3 Mo (×2); Cl to 2 Mo; O to 3 Mo), so the two faces' values are of unlike states."], "doubts": ["Some of these results are doubtful; see the notes after them."], "notes_on_the_results": {"doubts": ["In rev-vdW-DF2 2 of 5 starts of MoOCl4* didn't stay as they were. The lowest of those became MoOCl3* + Cl*, 0.17 eV below the given state, which may be short-lived.", "In rev-vdW-DF2 2 of 4 starts of MoOCl4* on the clean face didn't stay as they were. The lowest of those became MoOCl2* + 2 Cl*, 1.17 eV below the given state, which may be short-lived.", "On PET-MAD 63 of 64 starts of MoOCl4* on the clean face broke up, so it may split as it lands. Its state is only the lowest that stayed whole."]}, "run_times": ["a search for a fragment's layers with the learned potential PET-MAD (90 atoms): 1,291 s on 16 vCPUs (AMD EPYC).", "anneals by molecular dynamics, and relaxations with a learned potential, and not DFT (90 atoms): 108 s on one shared H100.", "relaxations with a learned potential, and not DFT, 2 runs (90 to 96 atoms): 1 to 24 s each on one shared H100.", "rev-vdW-DF2 relaxation of a slab in our DFT code, 10 runs (90 to 96 atoms): 45 to 858 s each on 16 vCPUs (AMD EPYC, Intel Xeon).", "rev-vdW-DF2 single point on a slab in our DFT code, with a search for lower electronic states, 4 runs (90 to 96 atoms): 60 to 610 s each on 16 vCPUs (AMD EPYC, Intel Xeon).", "a search for a fragment's poses with the learned potential PET-MAD (96 atoms): 953 s on 16 vCPUs (Intel Xeon).", "r²SCAN+rVV10 single point on a slab in our DFT code, with a search for lower electronic states, 2 runs (90 to 96 atoms): 189 to 701 s each on 16 vCPUs (AMD EPYC, Intel Xeon).", "optB88-vdW single point on a slab in our DFT code, with a search for lower electronic states, 2 runs (90 to 96 atoms): 83 to 691 s each on 16 vCPUs (Intel Xeon).", "RPBE single point on a slab in our DFT code, with a search for lower electronic states, 2 runs (90 to 96 atoms): 106 to 452 s each on 16 vCPUs (Intel Xeon).", "rev-vdW-DF2 force constants of an adsorbate by finite differences in our DFT code (96 atoms): 2,103 s on 16 vCPUs (Intel Xeon)."]}